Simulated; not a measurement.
{"property": "formation energy and charge levels of a defect in a 2D semiconductor or insulator", "host": "monolayer ZrSe₂ (1T)", "formula": "ZrSe2", "defect": "Mo on a site of Zr", "symbol": "Mo_Zr", "series": ["Atoms on a site of Zr, in monolayer ZrSe₂, with what is put in changing", "Monolayers with Mo on the site of a cation, with the host changing"], "method": "Plane-wave PAW DFT in our DFT code, on a free-standing monolayer that repeats only in its plane, with no symmetry and no vibrations. r²SCAN+rVV10 made 60 rough relaxations in a cell of 36 sites at one k-point, from different sites, remade bonds, random moves and net spins, and from the lowest neutral shapes among 120 relaxations in the learned potential PET-MAD and in another. r²SCAN+rVV10 relaxed the lowest few at each charge in the main cell of 108 sites at Γ, and HSE06, which has no dispersion here, relaxed the lowest few of those, and each charge's shape at the next. r²SCAN+rVV10 also tried HSE06's lowest. rev-vdW-DF2 relaxed only r²SCAN+rVV10's lowest, or failing that HSE06's. Each of these three functionals has its own lattice, which is held. Forces were brought under 0.025 eV/Å. The charges from −2 to +2 were tried. The screened hybrid is a single point on HSE06's structure. It is r²SCAN with a share of exact exchange that follows the sheet's calculated screening, from 7% at short range to 100% at long range. Spin–orbit coupling is only in the values that name it, which are single points with any moment along the normal. Each listed charge's lowest state in the main cell was tested by our DFT code's search for lower electronic states. A charged cell is corrected to a lone defect by our own form of the dielectric-slab correction (after Komsa and others, Phys. Rev. X 4, 031044), with r²SCAN+rVV10's static polarisabilities and the far atoms' potentials.", "lab_check_and_known_error": "This kind missed its lab check for levels, sites and ionisation energies, and passed it for the type of doping. The levels were measured by tunnelling in Mo and W dichalcogenides on substrates, while these sheets are free, and are themselves uncertain by 0.1 to 0.35 eV. With spin–orbit shifts added, HSE06's one-electron levels missed 21 measured depths by 0.30 eV on average (14% of the gap, against a mark of 10%), mostly by being shallower, and ordered 87% of clearly different pairs rightly. Its charge transition levels missed 12 by 0.29 eV (15%), the screened hybrid's by 0.27 (14%), and both ordered only 55% rightly. HSE06 had the measured type of doping in 24 of 26 cases, and the site, shape or spin in 10 of 14, some of them measured on thicker crystals, and two hosts' ionisation energies missed by 3% on average. Before doubtful measurements were set aside those were 25 of 29, 10 of 15 and, for three hosts, 6%. No formation energy was checked against a measurement. In r²SCAN+rVV10, and mostly in Mo and W dichalcogenides, a cell about twice as large moved formation energies and levels by 0.02 eV on average (under 1% of the mean energy or gap), though a shallow carrier's can move by 0.2. In that functional VASP repeated 49 formation energies to 0.02 eV on average (0.7% of their mean size), and 99 levels to under 0.01 eV (0.3% of the gap). In 59 cases from across this kind, a search with three times the starts found an HSE06 state that was over 0.1 eV lower (4% of a typical gap) at 10 of 195 charges, by up to 0.85 eV, though at none in a Mo or W dichalcogenide.", "definitions": "A defect counts as named while its guests stay near their sites and no other atom leaves its own by most of a bond. Other defects of the same atoms, such as swaps, weren't searched in full. Charge transition levels are thermodynamic, between the lowest shapes and spins found at each charge, and include the weakly screened energy of charging a sheet in vacuum. Of the band gaps, only the screened hybrid's and G₀W₀'s have that energy too, so a level just beyond another method's edge (a negative depth) can be inside a free sheet's gap. The screened hybrid's depths can be a few tenths of an eV too large, as its gap is mostly wider than G₀W₀'s and lacks spin–orbit coupling. A substrate or a dielectric would narrow the gap, and make donors and acceptors shallower. A carrier spreads over the cell if its mean weight on the outer half of the atoms is over 60% of that on all. A charge that is only such a carrier isn't counted, and a method that doesn't hold a charge has no value for its levels. A defect that is positive at mid-gap acts as a donor, and one that is negative as an acceptor, while a neutral one may still be a deep trap. There two charges are given where a level lies within 0.1 eV, and a neutral defect's spread carrier counts as given up. The screening length is 2π times the in-plane polarisability. One-electron levels are Kohn–Sham eigenvalues above that method's valence band, aligned by the far atoms with no charge correction. They're among the ten bands on either side of the last filled one, less those that spread over the cell. Without spin or spin–orbit coupling each holds two electrons. HSE06's solid reservoirs have r²SCAN+rVV10's cells, which are scaled to its own minimum unless they hold layers, chains or molecules. In a limit that is rich in one of the host's elements, the monolayer sets the other's, and no further compound is considered. A method in which the monolayer is unstable against its elements has no such limits. Heights count from the bent sheet, and nearest atoms are in Å from the defect's middle, with z along the normal. Moments are Hirshfeld's. A small v is a vacancy.", "notes": ["At the charge -2, HSE06 didn't hold a further electron at the defect."], "host_values": {"lattice_constants_Å": {"HSE06": [3.792], "r²SCAN+rVV10": [3.793], "rev-vdW-DF2": [3.777]}, "bonds_in_HSE06_Å": {"Zr–Se": [2.69]}, "band_gap_eV": {"HSE06": 1.21, "screened hybrid": 1.82, "r²SCAN+rVV10": 0.84, "rev-vdW-DF2": 0.46, "r²SCAN+rVV10 with spin–orbit coupling": 0.69, "G₀W₀ from r²SCAN, on HSE06's structure": 1.74}, "valence_band_from_the_vacuum_eV": {"HSE06": -6.18, "screened hybrid": -6.5, "r²SCAN+rVV10": -5.99, "rev-vdW-DF2": -5.76, "r²SCAN+rVV10 with spin–orbit coupling": -5.83}, "static_screening_length_in_r²SCAN+rVV10_Å": 169.1, "carriers_trapped_by_the_perfect_sheet": {"about": "In the same cells and methods, the sheet with no defect was searched for a pair of holes or of electrons that traps itself, from joined atoms and broken bonds, and in HSE06 for a single carrier, from a few distortions. A positive depth means that they are lower trapped than in the band, and a negative one that the state is metastable. No barrier to trapping was calculated, and none of this was checked against a measurement.", "states": [{"carriers": "two holes", "structure_in_HSE06": "Of the host's atoms, these have drawn together: Se–Se from 3.79 to 2.39 Å. Of the host's atoms, these have drawn apart: Se–Zr from 2.69 to 3.69 Å (×2). The sheet bends by 0.3 Å across the cell.", "transition": "(+2/0)", "above_the_valence_band_eV": {"HSE06": -0.48, "screened hybrid": -0.25, "r²SCAN+rVV10": -0.73}}]}, "formation_energy_eV_per_formula_unit": {"HSE06": -4.71, "r²SCAN+rVV10": -4.49, "rev-vdW-DF2": -3.9}}, "formation_energy_when_neutral_eV": {"from bcc Mo and hcp Zr": {"HSE06": 3.82, "r²SCAN+rVV10": 3.89, "rev-vdW-DF2": 3.64}, "on the two limits": "They are lower bounds, since a guest's own compounds with the host's elements may form first, which can raise them by several eV.", "Zr-rich, with Mo from bcc Mo": {"HSE06": 3.82, "r²SCAN+rVV10": 3.89, "rev-vdW-DF2": 3.64}, "Se-rich, with Mo from bcc Mo": {"HSE06": -0.89, "r²SCAN+rVV10": -0.6, "rev-vdW-DF2": -0.25}}, "charge_with_the_Fermi_level_at_mid_gap": {"HSE06": "-1", "screened hybrid": "-1", "r²SCAN+rVV10": "-1", "rev-vdW-DF2": "0 or -1"}, "charges_stable_within_the_gap": {"HSE06": [0, -1], "screened hybrid": [1, 0, -1]}, "charge_transition_levels": [{"transition": "(+2/+1)", "from_the_vacuum_eV": {"HSE06": -6.61, "screened hybrid": -6.57, "r²SCAN+rVV10": -6.43, "rev-vdW-DF2": -6.17, "r²SCAN+rVV10 with spin–orbit coupling": -6.41}, "above_the_valence_band_eV": {"HSE06": -0.43, "screened hybrid": -0.07, "r²SCAN+rVV10": -0.44, "rev-vdW-DF2": -0.41, "r²SCAN+rVV10 with spin–orbit coupling": -0.58}, "below_the_conduction_band_eV": {"HSE06": 1.63, "screened hybrid": 1.89, "r²SCAN+rVV10": 1.28, "rev-vdW-DF2": 0.86, "r²SCAN+rVV10 with spin–orbit coupling": 1.27}, "notes_on_the_results": {"caution": ["In HSE06 and the screened hybrid the perfect sheet's own level for trapped holes is deeper than this one or within 0.2 eV of it, so in this step the defect holds them little better, if at all."]}}, {"transition": "(+1/0)", "caution": "Some of these results are doubtful; see the notes after them.", "from_the_vacuum_eV": {"HSE06": -6.22, "screened hybrid": -6.21, "r²SCAN+rVV10": -6.08, "rev-vdW-DF2": -5.83, "r²SCAN+rVV10 with spin–orbit coupling": -6.06}, "above_the_valence_band_eV": {"HSE06": -0.04, "screened hybrid": 0.29, "r²SCAN+rVV10": -0.09, "rev-vdW-DF2": -0.07, "r²SCAN+rVV10 with spin–orbit coupling": -0.23}, "below_the_conduction_band_eV": {"HSE06": 1.25, "screened hybrid": 1.54, "r²SCAN+rVV10": 0.94, "rev-vdW-DF2": 0.52, "r²SCAN+rVV10 with spin–orbit coupling": 0.92}, "notes_on_the_results": {"caution": ["The defect overlaps its images, so this value depends on the cell's size. In r²SCAN+rVV10 it moves by -0.13 eV from Γ to the zone's boundary."]}}, {"transition": "(0/-1)", "from_the_vacuum_eV": {"HSE06": -5.88, "screened hybrid": -5.89, "r²SCAN+rVV10": -5.8, "rev-vdW-DF2": -5.59, "r²SCAN+rVV10 with spin–orbit coupling": -5.78}, "above_the_valence_band_eV": {"HSE06": 0.3, "screened hybrid": 0.6, "r²SCAN+rVV10": 0.19, "rev-vdW-DF2": 0.17, "r²SCAN+rVV10 with spin–orbit coupling": 0.05}, "below_the_conduction_band_eV": {"HSE06": 0.91, "screened hybrid": 1.22, "r²SCAN+rVV10": 0.65, "rev-vdW-DF2": 0.29, "r²SCAN+rVV10 with spin–orbit coupling": 0.64}}], "agreement_of_the_methods": "HSE06, r²SCAN+rVV10 and rev-vdW-DF2 agree on the sign of the formation energy from the elements, and span 0.25 eV, or 6% of the largest. HSE06, screened hybrid, r²SCAN+rVV10 and rev-vdW-DF2 agree on its charge at mid-gap, though a level lies close to there. From the vacuum, the 4 functionals' (+2/+1) levels span 0.44 eV, or 36% of HSE06's gap. From the vacuum, the 4 functionals' (+1/0) levels span 0.39 eV, or 32% of HSE06's gap. From the vacuum, the 4 functionals' (0/-1) levels span 0.30 eV, or 25% of HSE06's gap.", "states": [{"charge": 2, "method": "HSE06", "net_spin_μB": 0, "structure": "One Mo lies 0.35 Å along the normal and 0.31 Å sideways from a site of Zr, with 6 Se at 2.33, 2.40, 2.45, 2.57, 2.68 and 2.93 Å and 3 Zr at 3.64, 3.69 and 3.84 Å.", "Bader_charges_e": ["Mo +1.39"], "one_electron_levels_in_the_gap_eV": {"HSE06": ["0.72: empty, 45% on Mo, 41% on Se, 14% on Zr", "0.83: empty, 43% on Se, 39% on Mo, 18% on Zr", "0.87: empty, 47% on Se, 36% on Mo, 17% on Zr"], "r²SCAN+rVV10 with spin–orbit coupling": ["0.17 (×2): empty", "0.32 (×2): empty", "0.42 (×2): empty"]}, "charge_correction_eV": 1.62, "nearest_atoms": ["Mo 0.00 0.00 0.33", "Se -1.53 -1.15 1.67", "Se 0.39 2.04 1.52", "Se 0.25 -2.00 -1.44", "Se -1.43 0.89 -1.45", "Se 2.08 -1.09 1.37", "Se 2.02 0.99 -1.55", "Zr -3.62 -0.03 0.01", "Zr -1.65 3.29 0.02", "Zr 4.06 -0.02 -0.22", "Zr 2.19 -3.36 -0.12", "Zr -1.58 -3.47 -0.15", "Zr 2.30 3.23 -0.22"]}, {"charge": 1, "method": "HSE06", "net_spin_μB": 1, "structure": "One Mo lies 0.23 Å along the normal and 0.30 Å sideways from a site of Zr, with 6 Se at 2.33, 2.54 (×2), 2.60 (×2) and 2.94 Å and 4 Zr at 3.66 (×2) and 3.79 (×2) Å.", "largest_moments_μB": ["Mo 1.02", "Se -0.09"], "Bader_charges_e": ["Mo +1.37"], "one_electron_levels_in_the_gap_eV": {"HSE06": ["0.80 (×2): up, empty, 46% on Se, 38% on Mo, 16% on Zr", "1.15 (×2): down, empty, 44% on Zr, 38% on Se, 18% on Mo"], "r²SCAN+rVV10 with spin–orbit coupling": ["0.14: empty", "0.24: empty", "0.62: empty", "0.65: empty"]}, "charge_correction_eV": 0.41, "nearest_atoms": ["Mo 0.00 0.00 -0.21", "Se 0.00 -1.85 -1.63", "Se 1.74 -0.71 1.50", "Se -1.74 -0.71 1.50", "Se 0.00 2.36 1.54", "Se 1.80 1.35 -1.51", "Se -1.80 1.35 -1.51", "Zr 2.00 -3.05 0.14", "Zr -2.00 -3.05 0.14", "Zr -1.84 3.55 0.10", "Zr 1.84 3.55 0.10", "Zr -3.78 0.32 -0.02", "Zr 3.78 0.32 -0.02"]}, {"charge": 0, "method": "HSE06", "net_spin_μB": 2, "structure": "One Mo lies on a site of Zr, with 6 Se at 2.58 (×2), 2.60 (×2) and 2.64 (×2) Å and 6 Zr at 3.73 (×2), 3.75 (×3) and 3.78 Å.", "largest_moments_μB": ["Mo 1.67", "Se 0.06", "Se 0.05"], "Bader_charges_e": ["Mo +1.35"], "one_electron_levels_in_the_gap_eV": {"HSE06": ["0.65: up, empty, 47% on Mo, 37% on Se, 17% on Zr", "1.16: down, empty, 52% on Zr, 35% on Se, 13% on Mo"], "r²SCAN+rVV10 with spin–orbit coupling": ["0.04: empty"]}, "nearest_atoms": ["Mo 0.00 0.00 0.00", "Se -0.03 -2.07 -1.53", "Se 1.81 -1.00 1.52", "Se 0.01 2.12 1.52", "Se -1.83 1.06 -1.52", "Se -1.83 -1.03 1.59", "Se 1.81 1.07 -1.60", "Zr -1.89 -3.21 0.06", "Zr 3.73 0.03 -0.07", "Zr 1.86 3.26 -0.06", "Zr -3.75 0.02 0.05", "Zr 1.88 -3.24 0.00", "Zr -1.89 3.27 0.00"], "next_states_found": [{"higher_by_eV": {"HSE06": 0.12}, "net_spin_μB": 4, "structure": "One Mo lies on a site of Zr, with 6 Se at 2.66 Å and 6 Zr at 3.70 Å."}]}, {"charge": -1, "method": "HSE06", "net_spin_μB": 3, "structure": "One Mo lies on a site of Zr, with 6 Se at 2.66 Å and 6 Zr at 3.70 Å.", "largest_moments_μB": ["Mo 2.33", "Se 0.06", "Se 0.06", "Se 0.05", "Se 0.05", "Se 0.05", "Se 0.05"], "Bader_charges_e": ["Mo +1.20"], "one_electron_levels_in_the_gap_eV": {"HSE06": [], "r²SCAN+rVV10 with spin–orbit coupling": []}, "charge_correction_eV": 0.41, "nearest_atoms": ["Mo 0.00 0.00 0.00", "Se 1.85 -1.07 1.57", "Se -1.85 -1.07 1.57", "Se 0.00 2.13 1.58", "Se 1.85 1.07 -1.58", "Se -1.85 1.07 -1.58", "Se 0.00 -2.13 -1.59", "Zr 1.85 -3.20 -0.01", "Zr -1.85 -3.20 -0.01", "Zr -1.85 3.20 0.01", "Zr 3.70 0.00 0.00", "Zr 1.85 3.20 0.01", "Zr -3.70 0.00 0.00"]}], "run_times": ["r²SCAN+rVV10 single point in our DFT code (36 atoms): 15 s on 4 vCPUs (AMD EPYC).", "r²SCAN+rVV10 rough relaxations of the search, up to eight in turn, in our DFT code, 16 runs (36 atoms): 44 to 990 s each on 4 vCPUs (AMD EPYC, Intel Xeon).", "relaxations with a learned potential, and not DFT (36 atoms): 4 s on one shared H100.", "relaxations with the learned potential PET-MAD, and not DFT (36 atoms): 83 s on 16 vCPUs (AMD EPYC).", "r²SCAN+rVV10 single point in our DFT code, 6 runs (108 atoms): 42 to 132 s each on 16 vCPUs (AMD EPYC, Intel Xeon).", "r²SCAN+rVV10 relaxation in our DFT code, 7 runs (108 atoms): 141 to 412 s each on 16 vCPUs (AMD EPYC, Intel Xeon).", "HSE06 single point in our DFT code (108 atoms): 16 s on one H200.", "HSE06 relaxation in our DFT code, 4 runs (108 atoms): 347 to 907 s each on 16 vCPUs (AMD EPYC, Intel Xeon).", "HSE06 relaxation in our DFT code, 8 runs (108 atoms): 18 to 34 s each on one H200.", "HSE06 search for a lower electronic state in our DFT code, in which at least one calculation stopped for want of memory (108 atoms): 3,342 s on 16 vCPUs (Intel Xeon).", "HSE06 search for a lower electronic state in our DFT code (108 atoms): 1,333 s on 60 vCPUs (Intel Xeon).", "r²SCAN+rVV10 search for a lower electronic state in our DFT code, 4 runs (108 atoms): 184 to 1,762 s each on 16 vCPUs (AMD EPYC, Intel Xeon).", "screened hybrid single point in our DFT code (108 atoms): 32 s on one H200.", "screened hybrid single point with a search for a lower electronic state in our DFT code (108 atoms): 1,724 s on 32 vCPUs (Intel Xeon).", "rev-vdW-DF2 single point in our DFT code (108 atoms): 57 s on 16 vCPUs (AMD EPYC).", "rev-vdW-DF2 relaxation with a search for a lower electronic state in our DFT code, 4 runs (108 atoms): 115 to 464 s each on 16 vCPUs (AMD EPYC, Intel Xeon).", "r²SCAN+rVV10 spin–orbit single point in our DFT code (108 atoms): 15 s on one H200.", "r²SCAN+rVV10 spin–orbit single point with a search for a lower electronic state in our DFT code (108 atoms): 538 s on 32 vCPUs (Intel Xeon).", "HSE06 search for a lower electronic state in our DFT code, 3 runs (108 atoms): 36 to 61 s each on one H200.", "screened hybrid single point with a search for a lower electronic state in our DFT code, 3 runs (108 atoms): 104 to 141 s each on one H200.", "r²SCAN+rVV10 spin–orbit single point with a search for a lower electronic state in our DFT code, 3 runs (108 atoms): 32 to 46 s each on one H200."]}